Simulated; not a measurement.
{"formula": "Mn3Cr3V2O16", "space_group": "P1", "property": "electric field gradients and quadrupole couplings", "method": {"name": "r²SCAN+U (U = 1.7 eV on Mn, 1 eV on Cr and 1 eV on V)", "program": "dft", "known_error": "In our tests on 74 crystals, none a known magnet or with a U, 83 quadrupole couplings lay typically 10% from the measured ones, but small ones can be far off, and in four salts with nearly degenerate d orbitals Fe's Mössbauer splittings were mostly 1.6 to 3 times too large."}, "notes": ["The gradients are for atoms at rest. Vzz is the tensor's principal value of largest size. A coupling is the size of eQVzz/h, for the isotope's tabulated quadrupole moment Q (Stone, IAEA, INDC(NDS)-0833, 2021). A site's number counts its element's sites in the structure's order.", "The gradients are those of the magnetic state, whose order, uneven filling of the orbitals or slight distortion can give a site a gradient or an asymmetry that the structure's symmetry forbids. Where it makes a site's atoms differ, the largest is given. An NQR line leaves out the hyperfine field of that order, which would split it.", "The remaining notes are on the crystal's structure and ground state.", "In our tests on oxides, the gap in r²SCAN with a U missed measured ones by 0.5 eV on average, and was about as often too wide as too narrow.", "r²SCAN+U can choose the wrong magnetic order, or give one to a crystal that really has none."], "caution": "Some of these results are doubtful; see the notes after them.", "structure": {"cell": {"a": 5.753, "b": 5.76, "c": 8.729, "alpha": 89.15, "beta": 89.69, "gamma": 60.43}, "sites": [["Mn", "1a", 0, 0, 0], ["Mn", "1a", 0.1724, 0.1834, 0.5055], ["Mn", "1a", 0.6616, 0.1825, 0.5049], ["Cr", "1a", 0.0135, 0.505, 0.0155], ["Cr", "1a", 0.4909, 0.5141, 0.9985], ["Cr", "1a", 0.6622, 0.6924, 0.5028], ["V", "1a", 0.1661, 0.6904, 0.2945], ["V", "1a", 0.5014, 0.0072, 0.7931], ["O", "1a", 0.0049, 0.0076, 0.3866], ["O", "1a", 0.0087, 0.5279, 0.3871], ["O", "1a", 0.1493, 0.6821, 0.8907], ["O", "1a", 0.1859, 0.1667, 0.888], ["O", "1a", 0.3003, 0.8273, 0.1258], ["O", "1a", 0.3029, 0.3942, 0.1348], ["O", "1a", 0.3478, 0.8825, 0.6303], ["O", "1a", 0.3535, 0.3101, 0.6263], ["O", "1a", 0.4815, 0.5282, 0.3841], ["O", "1a", 0.4916, 0.033, 0.3923], ["O", "1a", 0.6579, 0.1695, 0.8855], ["O", "1a", 0.6581, 0.6973, 0.8836], ["O", "1a", 0.7834, 0.8832, 0.6294], ["O", "1a", 0.8358, 0.3433, 0.6035], ["O", "1a", 0.8378, 0.34, 0.0945], ["O", "1a", 0.8757, 0.8253, 0.1307]], "relaxed_in": "r²SCAN+U (U = 1.7 eV on Mn, 1 eV on Cr and 1 eV on V)", "starting_structure": "a calculated one from the Alexandria database"}, "values": {"sites": {"Mn1": {"Vzz_1e21_V_per_m2": -2.74, "asymmetry": 0.4, "isotope": "55Mn", "quadrupole_coupling_size_MHz": 21.9, "highest_NQR_line_MHz": 6.37}, "Mn2": {"Vzz_1e21_V_per_m2": -4.03, "asymmetry": 0.32, "isotope": "55Mn", "quadrupole_coupling_size_MHz": 32.1, "highest_NQR_line_MHz": 9.45}, "Mn3": {"Vzz_1e21_V_per_m2": -4.24, "asymmetry": 0.27, "isotope": "55Mn", "quadrupole_coupling_size_MHz": 33.9, "highest_NQR_line_MHz": 10.0}, "Cr1": {"Vzz_1e21_V_per_m2": 5.74, "asymmetry": 0.56, "isotope": "53Cr", "quadrupole_coupling_size_MHz": 20.8, "highest_NQR_line_MHz": 10.9}, "Cr2": {"Vzz_1e21_V_per_m2": -2.14, "asymmetry": 0.47, "isotope": "53Cr", "quadrupole_coupling_size_MHz": 7.75, "highest_NQR_line_MHz": 4.01}, "Cr3": {"Vzz_1e21_V_per_m2": -2.88, "asymmetry": 0.23, "isotope": "53Cr", "quadrupole_coupling_size_MHz": 10.4, "highest_NQR_line_MHz": 5.27}, "V1": {"Vzz_1e21_V_per_m2": 1.94, "asymmetry": 0.55, "Vzz_axis": "at 85° to its shortest bond (to O)", "isotope": "51V", "quadrupole_coupling_size_MHz": 2.44, "highest_NQR_line_MHz": 0.506}, "V2": {"Vzz_1e21_V_per_m2": -0.51, "asymmetry": 0.25, "Vzz_axis": "at 54° to its shortest bond (to O)", "isotope": "51V", "quadrupole_coupling_size_MHz": 0.638, "highest_NQR_line_MHz": 0.136}, "O1": {"Vzz_1e21_V_per_m2": -5.44, "asymmetry": 0.35, "isotope": "17O", "quadrupole_coupling_size_MHz": 3.37, "highest_NQR_line_MHz": 0.988}, "O2": {"Vzz_1e21_V_per_m2": -4.99, "asymmetry": 0.7, "isotope": "17O", "quadrupole_coupling_size_MHz": 3.09, "highest_NQR_line_MHz": 0.858}, "O3": {"Vzz_1e21_V_per_m2": -4.03, "asymmetry": 0.95, "isotope": "17O", "quadrupole_coupling_size_MHz": 2.5, "highest_NQR_line_MHz": 0.666}, "O4": {"Vzz_1e21_V_per_m2": -5.23, "asymmetry": 0.52, "isotope": "17O", "quadrupole_coupling_size_MHz": 3.24, "highest_NQR_line_MHz": 0.928}, "O5": {"Vzz_1e21_V_per_m2": 5.52, "asymmetry": 0.62, "isotope": "17O", "quadrupole_coupling_size_MHz": 3.42, "highest_NQR_line_MHz": 0.963}, "O6": {"Vzz_1e21_V_per_m2": -3.15, "asymmetry": 0.25, "isotope": "17O", "quadrupole_coupling_size_MHz": 1.95, "highest_NQR_line_MHz": 0.577}, "O7": {"Vzz_1e21_V_per_m2": 6.08, "asymmetry": 0.53, "isotope": "17O", "quadrupole_coupling_size_MHz": 3.76, "highest_NQR_line_MHz": 1.07}, "O8": {"Vzz_1e21_V_per_m2": -6.42, "asymmetry": 0.61, "isotope": "17O", "quadrupole_coupling_size_MHz": 3.98, "highest_NQR_line_MHz": 1.12}, "O9": {"Vzz_1e21_V_per_m2": -4.16, "asymmetry": 0.75, "isotope": "17O", "quadrupole_coupling_size_MHz": 2.57, "highest_NQR_line_MHz": 0.71}, "O10": {"Vzz_1e21_V_per_m2": -4.31, "asymmetry": 0.41, "isotope": "17O", "quadrupole_coupling_size_MHz": 2.67, "highest_NQR_line_MHz": 0.776}, "O11": {"Vzz_1e21_V_per_m2": -5.09, "asymmetry": 0.66, "isotope": "17O", "quadrupole_coupling_size_MHz": 3.15, "highest_NQR_line_MHz": 0.883}, "O12": {"Vzz_1e21_V_per_m2": -3.12, "asymmetry": 0.71, "isotope": "17O", "quadrupole_coupling_size_MHz": 1.93, "highest_NQR_line_MHz": 0.535}, "O13": {"Vzz_1e21_V_per_m2": 6.43, "asymmetry": 0.5, "isotope": "17O", "quadrupole_coupling_size_MHz": 3.98, "highest_NQR_line_MHz": 1.14}, "O14": {"Vzz_1e21_V_per_m2": -5.26, "asymmetry": 0.65, "isotope": "17O", "quadrupole_coupling_size_MHz": 3.26, "highest_NQR_line_MHz": 0.913}, "O15": {"Vzz_1e21_V_per_m2": -1.78, "asymmetry": 0.63, "isotope": "17O", "quadrupole_coupling_size_MHz": 1.1, "highest_NQR_line_MHz": 0.309}, "O16": {"Vzz_1e21_V_per_m2": 5.4, "asymmetry": 0.68, "isotope": "17O", "quadrupole_coupling_size_MHz": 3.34, "highest_NQR_line_MHz": 0.932}}}, "ground_state": {"method": "r²SCAN+U", "program": "dft", "energy_above_hull_meV_per_atom": 99, "magnetic_order": "ferromagnetic"}, "notes_on_the_results": {"notes": ["By Löwdin's projections, V1's d orbitals hold 3.11 electrons, and dxy + dx²−y² − (dxz + dyz)/2 − dz² is +0.02, with z along the axis of Vzz; V2's d orbitals hold 3.11 electrons, and dxy + dx²−y² − (dxz + dyz)/2 − dz² is +0.01, with z along the axis of Vzz. These counts move charge from anions to cations, so they compare only between sites with like neighbours, and to about 0.03 electron. A positive imbalance makes Vzz more positive, but uneven p orbitals, which aren't counted, often outweigh it.", "Where the asymmetry is near 1, Vzz's sign and axis say little.", "The remaining notes are on the crystal's structure and ground state.", "The electrons with a U may settle in several states, and this is the lowest that a search found in this cell."]}, "run_times": {"this_property": ["r²SCAN+U single point with electric field gradients (24 atoms, 196 k-points, spin-polarised): 2.6 min on 16 vCPUs (AMD EPYC).", "r²SCAN+U single point (24 atoms, 196 k-points, spin-polarised): 3.2 min on 16 vCPUs (AMD EPYC).", "Together these used 93 vCPU-minutes."]}}